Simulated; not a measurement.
{"formula": "Ca2YHfAs4", "space_group": "P2/m", "property": "orbital make-up of the electronic states", "method": {"name": "r²SCAN, with Löwdin's projections of the states", "program": "our DFT code", "known_error": "In our tests on 61 crystals, our DFT code and VASP agreed within 0.05 eV on a centre and 1 point on a share nine times in ten, but another choice of orbitals often changes a share by 10 to 60% of itself, and typically moves a centre by 0.1 eV, or by 0.3 for an early metal's d and 0.7 for a metal's p."}, "notes": ["Our DFT code projects the states on free atoms' orbitals, made orthogonal by Löwdin's method, and our own script averages over energy, so counts and shares are approximate.", "A shell's centre is the mean energy of the middle 80% of its filled states, over all its element's atoms, and its marks are the means around their 10% and 90% points. Its count includes its share of the bonds, so a formally empty shell has one too.", "Energies are from the Fermi level, and states are counted down to −17 eV. A shell may have gaps between its marks, so its centre is a mean and needn't be a level. Weight in a distant band can pull a mark far out, and the centre too.", "Densities of states are of both spins, and are converged to about 5%, except beside narrow peaks and in dips. Those at the Fermi level are averaged over about 0.1 eV, so beside a steep edge they take in its tail.", "The rest of the states lies in shells that aren't named, such as most elements' outer s, or in no orbital, as between the atoms. Most metals' empty p shells aren't projected on, so their neighbours' counts and shares take in part of that weight.", "The empty d shell of Ca is projected on for the shares, and not for the counts.", "The d shells of Ca and Y are wide enough to take in part of the neighbours' states, so their weight in the filled states and at the Fermi level can be too high.", "These states are calculated without spin–orbit coupling, which would split Hf 5d."], "structure": {"cell": {"a": 7.027, "b": 4.031, "c": 7.214, "beta": 108.65}, "sites": [["Ca", "1a", 0, 0, 0], ["Ca", "1e", 0.5, 0.5, 0], ["Y", "1f", 0, 0.5, 0.5], ["Hf", "1g", 0.5, 0, 0.5], ["As", "2m", 0.2577, 0, 0.7321], ["As", "2n", 0.2703, 0.5, 0.2743]], "relaxed_in": "r²SCAN", "starting_structure": "a calculated one from the Alexandria database"}, "values": {"filled_shells": {"Y 4d": {"electrons_per_atom": 2.0, "centre_eV": null, "lower_mark_eV": null, "upper_mark_eV": -0.7}, "Hf 5d": {"electrons_per_atom": 2.7, "centre_eV": null, "lower_mark_eV": null, "upper_mark_eV": -1.0}, "As 4s": {"electrons_per_atom": 1.6, "centre_eV": -9.83, "lower_mark_eV": -10.4, "upper_mark_eV": -8.6}, "As 4p": {"electrons_per_atom": 4.2, "centre_eV": -1.68, "lower_mark_eV": -3.2, "upper_mark_eV": -0.5}}, "states_at_the_fermi_level_per_eV_per_atom": 0.32, "mean_states_per_eV_per_atom_in_ranges_from_the_fermi_level": {"−1.5 to 0 eV": 0.85, "−0.3 to 0 eV": 0.44, "0 to 0.3 eV": 0.25, "0 to 1.5 eV": 0.13}, "shares_at_the_fermi_level_percent": {"As 4p": 74, "Ca 3d": 12, "Y 4d": 6, "Hf 5d": 5, "As 4s": 1, "the rest": 2}, "states_at_the_fermi_level_per_eV_per_atom_of_its_element": {"Ca 3d": 0.15, "Y 4d": 0.15, "Hf 5d": 0.14, "As 4s": 0.004, "As 4p": 0.47}}, "ground_state": {"method": "r²SCAN", "program": "our DFT code", "energy_above_hull_meV_per_atom": 58, "magnetic_order": "none"}, "notes_on_the_results": {"notes": ["Part of Y 4d lies far down, among the s bands, which pull its lower mark down to −9.2 eV, and can pull its centre too, which comes out at −2.42 eV, so neither is given as a value.", "Part of Hf 5d lies far down, among the s bands, which pull its lower mark down to −8.2 eV, and can pull its centre too, which comes out at −2.46 eV, so neither is given as a value.", "Within 1.5 eV of the Fermi level the density of states, per eV and atom and averaged over about 0.1 eV, is highest (1.20) at −1.40 eV. It stays above half of that from −2.08 to −0.28 eV, which reaches beyond those 1.5 eV. Within 1.5 eV of the Fermi level it is lowest (0.033) at +0.85 eV."]}, "run_times": {"this_property": ["Our DFT code, r²SCAN single point with density of states, 2 runs (8 atoms, 270 k-points, 1,600-point k-mesh for the density of states): 39 to 42 s each on 16 vCPUs (AMD EPYC).", "Of these, the runs added for the analysis of the shells (methods run: r²SCAN) used 10 vCPU-minutes.", "Of these, the runs added for the analysis of the Fermi level (methods run: r²SCAN) used 11 vCPU-minutes.", "A calculation may also rest on runs that weren't added for it."]}}